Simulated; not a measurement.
{"what": "The least recoil energy that knocks GeCl off a surface, as in sputtering and in the ion step of plasma atomic layer etching", "surface": "Si₀.₅Ge₀.₅(100)-(2×1), with one H on each dimer atom, then modified (H replaced by Cl: 6 in the cell, or 4.9 per nm²)", "kick": "It's given to the group GeCl, led by its Ge, along the outward normal. All its atoms get the same velocity, whereas a real collision usually hits one. Of a recoil of the Ge alone, only 67% would be the motion of the group as a whole, so its threshold could be quite different.", "series": "Other records change the material, its ending, the modifier, its coverage, the kicked atoms or the angle.", "method": "Born–Oppenheimer molecular dynamics in plane-wave PAW DFT, with r²SCAN in VASP, a cutoff of 400 eV and no dipole correction. It has a shifted 2×2 mesh, Gaussian smearing of 0.08 eV, whose free energy it follows, and the PAW files Cl, Ge, H and Si.", "search": "The kicked atoms are given one common velocity, and the rest start still, at 0 K. Velocity Verlet moves them on VASP's forces, with no thermostat and a time step that keeps each move under about 0.1 Å. As bonds stretch, the electrons are solved again from spin-polarised starts, and a lower state is taken. A trial near the threshold then goes back to about where that state became the lower. The energy that it still gains is added to the outward motion of the kicked atoms and their ligands. A trial ends once the leading atom has turned back, or has come clear, with whatever it carries, by 2.5 Å more than the covalent radii's sum and at least 4 Å, or by 0.8 Å less once it's over the whole slab and pulled by under 0.2 eV/Å. One that does neither in 1.6 ps or 700 steps, or that nears the slab's next image, counts as not leaving. One that is clear counts as leaving if it has energy to spare. That is its kinetic energy along the normal, less the binding that remains and the numerical drift of the total energy, of which a hot molecule, or one with atoms that weren't kicked, is charged only its rise's share. The binding comes from the slab and the fragment calculated apart, each neutral and as it stands. Kicks are tried until one that takes it off and one that doesn't lie within 6%. That assumes that a stronger kick never does less, which can fail where the atom runs into others or can take them with it. Where that seemed likely, a weaker kick was tried too.", "limits": "This is one site and one direction, and counts only the first flight. What leaves is taken to be neutral, and the electrons stay in their lowest state that was found. Their total spin is free to change, which a real flight may be too quick for, and would then cost more. There are no vibrations, which would spread the threshold, and no spin–orbit coupling, which would lower it for a heavy open-shell atom. It isn't the ion energy at which sputtering begins, since an ion passes on only part of its energy, and that has to be turned outwards.", "check_against_measurements": "Three thresholds in r²SCAN were checked against electron-beam damage. A threshold's largest part is the energy to free an atom, which was checked by 24 elements' cohesive energies, without zero-point or spin–orbit terms. In r²SCAN those are a mean of 0.36 eV (6%) off, and the differences between elements 0.51 eV (25%), of which 94% have the right sign. The three thresholds meet the marks that were set beforehand, and those differences miss theirs, of 20%. Neither check has a surface of this sort, so it's unchecked.", "slab": "Cl₆Ge₂₈H₁₈Si₂₈, over 122 Å². The slab was cut from the bulk crystal, with 7 atomic layers and an H-capped back. The lowest 2 layers and their H are held. Of the surface before its modification: The alloy is one random arrangement, with each layer half Ge and every dimer Si–Ge, whereas Ge gathers at a real face. The modified layer is the lowest, in r²SCAN+rVV10 in our DFT code, of those that learned potentials proposed after 6,074 trial structures. A plasma leaves a layer that is less ordered, and often thicker. Its lattice is r²SCAN+rVV10's, from our DFT code. Its free atoms were relaxed in r²SCAN in VASP, to a largest force of 0.04 eV/Å.", "threshold_in_r²SCAN": {"eV": 7.11, "between_eV": [6.845, 7.221], "found": "where the spare energy vanishes, by interpolation", "the_Ge_leaves_just_above_it_as": "GeCl", "ratio_to_the_frozen_removal_energy": 1.36}, "the_kicked_atoms": {"about": "In r²SCAN, before the kick. Bonds are judged by distance, up to 1.25 times the covalent radii's sum, but none is counted between a compound's cations, and only one for an H on a non-metal. Bader's charges scatter by about 0.1 e between like atoms, and divide a bond between the host's own atoms unreliably.", "kicked_mass_Da": 108.1, "depth_of_the_Ge_under_the_highest_atom_Å": 2.1, "bonds_to_the_rest_Å": {"Ge–Si": [2.4, 2.47], "Ge–Ge": [2.44]}, "bonds_within_the_group_Å": {"Ge–Cl": [2.17]}, "Bader_charges_e": {"the_kicked_Ge": 0.29, "the_whole_group": -0.23, "mean_of_the_atoms_that_hold_it": {"Ge": -0.11, "Si": 0.4}}, "the_slab's_gap_on_these_k_points_eV": 1.53}, "frozen_removal_energy": {"about": "The energy to take the kicked atoms far away with every atom frozen, theirs and the slab's, as single points on the r²SCAN structure. The slab and the free atoms are each neutral, and each the lowest that a few starting spins led to. The other methods start from r²SCAN's electronic states, and only rVV10 has long-range dispersion. Nothing relaxes, so it's more than a desorption energy.", "eV": {"r²SCAN": 5.23, "r²SCAN+rVV10": 5.49, "PBEsol": 5.18, "RPBE": 4.25, "HSE06": 5.27}, "the_methods": "agree that it costs energy", "spread_eV": 1.25, "spread_%_of_r²SCAN's": 23.8, "moments_in_r²SCAN_μB": {"free GeCl": 1, "the slab that is left": 1.0}}, "trials_in_r²SCAN": [{"kick_eV": 6.845, "outcome": "GeCl comes clear, but would fall back", "after_fs": 355, "steps_calculated": 176, "highest_rise_of_the_group's_centre_Å": 3.86, "kinetic_energy_along_the_normal_eV": 0.02, "binding_that_remains_eV": 0.18, "spare_eV": -0.16, "gained_by_changes_of_spin_state_eV": 0.05, "drift_of_the_total_energy_%_of_the_kick": -0.5}, {"kick_eV": 7.221, "outcome": "GeCl leaves", "after_fs": 245, "steps_calculated": 124, "highest_rise_of_the_group's_centre_Å": 3.98, "kinetic_energy_along_the_normal_eV": 0.28, "binding_that_remains_eV": 0.21, "spare_eV": 0.06, "gained_by_changes_of_spin_state_eV": 0.07, "drift_of_the_total_energy_%_of_the_kick": 0.3}, {"kick_eV": 7.618, "outcome": "GeCl leaves", "after_fs": 214, "steps_calculated": 108, "highest_rise_of_the_group's_centre_Å": 4.23, "kinetic_energy_along_the_normal_eV": 0.79, "binding_that_remains_eV": 0.22, "spare_eV": 0.56, "gained_by_changes_of_spin_state_eV": 0.03, "drift_of_the_total_energy_%_of_the_kick": 0.1}], "the_slowest_flight_that_left": {"about": "In r²SCAN, after the kick of 7.221 eV. The rise, the kinetic energy and the pull are along the normal, for the centre of mass of the kicked atoms with any ligands that hung on them, less any that have broken away. Their moment is that within the PAW spheres, which hold only part of it.", "columns": ["fs", "rise_Å", "kinetic_energy_eV", "the_cell's_potential_energy_eV", "pull_back_eV_per_Å", "moment_μB"], "rows": [[16.19, 0.57, 6.25, 0.93, 3.11, 0.0], [31.59, 1.04, 4.5, 2.42, 4.0, 0.0], [51.39, 1.54, 2.79, 3.78, 2.37, 0.0], [75.59, 2.03, 1.94, 4.42, 1.28, 0.09], [104.19, 2.52, 1.37, 4.74, 1.06, 0.0], [139.39, 3.01, 0.87, 5.31, 0.97, 0.0], [185.59, 3.5, 0.48, 5.67, 0.59, 0.22]], "hardest_pull_eV_per_Å": 4.02, "at_a_rise_of_Å": 1.11, "as_GeCl_comes_clear": {"angle_from_the_normal_deg": 38, "kinetic_energy_of_its_sideways_motion_eV": 0.17, "kinetic_energy_of_its_rotation_and_vibration_eV": 0.12, "kinetic_energy_of_the_slab_eV": 1.02, "largest_move_of_an_atom_of_the_slab_Å": 1.17}}, "tests_of_the_method": {"The frozen removal energy in r²SCAN on a Γ-centred 3×3 mesh": {"eV": 5.23, "difference_eV": 0.0, "difference_%": 0.0}}, "structure": {"about": "In Å, with atoms counted from 0.", "cell": [[11.067, 0.0, 0.0], [0.0, 11.067, 0.0], [0.0, 0.0, 25.2]], "symbols": ["Si", "Si", "Ge", "Si", "Ge", "Si", "Ge", "Ge", "Ge", "Si", "Ge", "Si", "Si", "Si", "Ge", "Ge", "H", "H", "H", "H", "H", "H", "H", "H", "H", "H", "H", "H", "H", "H", "H", "H", "Si", "Ge", "Ge", "Si", "Ge", "Si", "Si", "Ge", "Si", "Ge", "Si", "Ge", "Si", "Ge", "Ge", "Si", "Ge", "Si", "Si", "Ge", "Si", "Ge", "Ge", "Si", "Ge", "Si", "Si", "Ge", "Ge", "Ge", "Si", "Si", "Si", "Ge", "Si", "Ge", "Si", "Ge", "Si", "Ge", "Cl", "Cl", "Cl", "Cl", "H", "H", "Cl", "Cl"], "positions": [[8.3, 5.533, 2.959], [0.0, 8.3, 2.959], [8.3, 0.0, 2.959], [0.0, 2.767, 2.959], [2.767, 5.533, 2.959], [5.533, 8.3, 2.959], [2.767, 0.0, 2.959], [5.533, 2.767, 2.959], [9.683, 4.15, 4.343], [1.383, 6.917, 4.343], [9.683, 9.683, 4.343], [1.383, 1.383, 4.343], [4.15, 4.15, 4.343], [6.917, 6.917, 4.343], [4.15, 9.683, 4.343], [6.917, 1.383, 4.343], [7.483, 4.721, 2.046], [9.133, 6.326, 2.044], [0.831, 9.102, 2.049], [10.237, 7.505, 2.044], [7.467, 10.225, 2.018], [9.121, 0.841, 2.006], [10.257, 1.954, 2.036], [0.807, 3.582, 2.037], [3.584, 6.371, 2.0], [1.93, 4.685, 2.029], [6.342, 9.119, 2.042], [4.724, 7.488, 2.036], [1.928, 10.234, 2.017], [3.598, 0.842, 2.015], [6.372, 3.599, 2.017], [4.704, 1.916, 2.021], [0.05, 5.515, 5.702], [2.755, 8.277, 5.745], [11.067, 0.045, 5.762], [2.724, 2.806, 5.672], [5.536, 5.533, 5.722], [8.258, 8.3, 5.685], [5.547, 11.049, 5.714], [8.334, 2.74, 5.79], [1.365, 4.125, 7.125], [4.165, 6.917, 7.224], [1.4, 9.704, 7.062], [4.116, 1.386, 6.99], [6.938, 4.166, 7.065], [9.662, 6.9, 6.99], [6.905, 9.666, 7.16], [9.718, 1.398, 7.233], [2.728, 5.482, 8.606], [5.545, 8.307, 8.639], [2.766, 11.057, 8.372], [5.531, 2.784, 8.371], [8.277, 5.543, 8.373], [11.048, 8.332, 8.37], [8.339, 11.051, 8.628], [0.044, 2.765, 8.576], [4.204, 4.072, 9.961], [6.993, 6.855, 9.854], [4.103, 9.773, 9.84], [6.825, 1.416, 9.92], [9.654, 4.236, 9.86], [1.284, 6.965, 9.915], [9.758, 9.604, 9.922], [1.46, 1.303, 9.833], [6.04, 5.1, 11.108], [8.792, 7.787, 11.155], [4.996, 0.459, 11.122], [7.758, 3.327, 11.118], [10.527, 6.056, 11.146], [2.245, 8.88, 11.079], [0.482, 10.612, 11.062], [3.253, 2.179, 11.18], [5.563, -0.13, 13.011], [2.749, 8.403, 13.141], [-0.01, 5.496, 13.053], [0.024, 11.154, 12.994], [2.838, 2.516, 12.622], [8.378, 8.151, 12.59], [8.263, 2.85, 13.179], [5.598, 5.65, 13.04]], "held_atoms": [0, 1, 2, 3, 4, 5, 6, 7, 8, 9, 10, 11, 12, 13, 14, 15, 16, 17, 18, 19, 20, 21, 22, 23, 24, 25, 26, 27, 28, 29, 30, 31], "kicked_atoms": [69, 73], "direction_of_the_kick": [0, 0, 1], "moves_of_over_0.2_Å_by_the_end_of_the_trial_at_7.221_eV": {"Ge 45": [0.09, 0.01, 0.18], "Ge 53": [0.12, 0.08, 0.27], "Ge 54": [0.01, -0.02, 0.2], "Si 58": [-0.07, -0.24, -0.04], "Ge 59": [-0.01, -0.12, 0.21], "Ge 60": [0.13, 0.09, 0.27], "Ge 61": [0.53, 0.35, 0.2], "Si 62": [-0.01, 0.0, 0.27], "Ge 65": [0.1, -0.08, 0.19], "Si 66": [-0.13, -0.2, 0.11], "Si 68": [0.39, 0.21, 0.09], "Ge 69": [-0.04, -0.32, 4.14], "Si 70": [-0.25, 0.33, 0.33], "Cl 72": [-0.33, -0.22, 0.18], "Cl 73": [-1.35, 1.62, 3.64], "Cl 74": [0.04, 0.22, 0.19], "Cl 75": [-0.86, 0.78, -0.14], "H 77": [0.1, -0.2, 0.22], "Cl 78": [-0.49, 0.46, 0.3]}}, "run_times": ["r²SCAN relaxation in VASP (80 atoms): 321 s on 32 vCPUs (AMD EPYC).", "single point in VASP (r²SCAN), 7 runs (78 to 80 atoms): 115 to 758 s each on 32 vCPUs (AMD EPYC, Intel Xeon).", "single points of a free atom or molecule in VASP, in several spin states (r²SCAN), 4 runs (2 atoms): 64 to 73 s each on 16 vCPUs (AMD EPYC, Intel Xeon).", "a leg of a r²SCAN trajectory in VASP, 8 runs (80 atoms): 674 to 4,794 s each on 32 vCPUs (AMD EPYC, Intel Xeon).", "single points in VASP (r²SCAN, r²SCAN+rVV10, PBEsol, RPBE), 2 runs (78 to 80 atoms): 313 to 573 s each on 32 vCPUs (AMD EPYC, Intel Xeon).", "single points of a free atom or molecule in VASP, in several spin states (r²SCAN, r²SCAN+rVV10, PBEsol, RPBE) (2 atoms): 99 s on 16 vCPUs (Intel Xeon).", "r²SCAN single point in VASP, with Bader's charges by critic2 (80 atoms): 118 s on 32 vCPUs (AMD EPYC).", "single points in VASP (r²SCAN, HSE06), 2 runs (78 to 80 atoms): 878 to 1,759 s each on 32 vCPUs (AMD EPYC).", "single points of a free atom or molecule in VASP, in several spin states (r²SCAN, HSE06) (2 atoms): 93 s on 16 vCPUs (AMD EPYC)."]}